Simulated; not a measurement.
{"formula": "Mo2BC", "space_group": "Cmcm", "property": "sound speeds, the Debye temperature, and rough estimates of the thermal conductivity", "method": {"name": "Christoffel's equation for sound, starting from the crystal as relaxed in revTPSS", "program": "VASP 6.6.1", "run_in": "revTPSS", "by_quantity": ["Debye temperature, longitudinal speed of sound, transverse speed of sound: revTPSS, from the elastic constants"], "in_general": "The elastic constants, from strained cells in the ground state's own method, give the speeds and the Debye temperature. Cahill's model gives the conductivity of a glass, and Slack's formula a rough one for the crystal, with no scattering calculated and the anharmonicity guessed from Poisson's ratio. In our test on 51 measured crystals, with r²SCAN's elastic constants, Slack's was typically off by a factor of 2.6, either way. The ground state's own program gives the stresses. Our own scripts fit the elastic constants to them, and apply the published formulas."}, "structure": {"cell": {"a": 3.085, "b": 17.373, "c": 3.057}, "sites": [["Mo", "4c", 0, 0.0718, 0.25], ["Mo", "4c", 0, 0.3154, 0.25], ["B", "4c", 0, 0.4715, 0.25], ["C", "4c", 0, 0.1917, 0.25]], "relaxed_in": "revTPSS", "starting_structure": "a calculated one from the Materials Project"}, "values": {"longitudinal_sound_speed_of_a_polycrystal_in_km/s": 8.33, "shear_sound_speed_of_a_polycrystal_in_km/s": 4.8, "Debye_mean_of_the_sound_speeds_in_km/s": 5.31, "highest_sound_speed_in_any_direction_in_km/s": 8.9, "lowest_sound_speed_in_any_direction_in_km/s": 4.41, "acoustic_impedance_of_a_polycrystal_in_MRayl": 72.6, "Debye_temperature_from_the_elastic_constants_in_K": 728, "least_lattice_thermal_conductivity_at_300_K_by_Cahill's_model_in_W/(m_K)": 1.53, "lattice_thermal_conductivity_at_300_K_by_Slack's_formula_in_W/(m_K)": null}, "notes_on_the_results": {"notes": ["Sound, from the elastic constants by VASP's revTPSS: in a polycrystal 8.33 km/s lengthwise and 4.80 in shear, from a bulk modulus of 337 GPa, a shear modulus of 201 GPa and a density of 8.71 g/cm³. Its acoustic impedance is 72.6 MRayl.", "The three waves' speeds in km/s are 8.01, 5.73 and 4.65 along a; 8.23, 4.65 and 4.59 along b; 8.22, 5.73 and 4.59 along c. Over all directions they range from 4.41 to 8.90.", "Debye temperature: 728 K, from a mean speed of 5.31 km/s, which is over the single crystal's directions and weights the slowest waves most.", "Cahill's model gives 1.53 W/(m K) at 300 K for the conductivity that its lattice would have as a glass, which is roughly the least that it could have.", "In revTPSS it is a metal, whose electrons carry and scatter heat, so Slack's estimate is left out."]}, "run_times": {"this_calculation": ["The learned potential PET-OMat, finite-difference Hessian to precondition DFT's relaxation, 6 runs (8 atoms): 11 to 12 s each on 4 vCPUs (AMD EPYC), summing to 70 s.", "VASP, revTPSS relaxation in a fixed cell for the elastic constants, 6 runs (8 atoms, 22×22×22 k-mesh): from 1.9 h to 3.2 h (both of those: 5 steps) on 32 vCPUs, summing to 16 h.", "Together these used 505 vCPU-hours."]}}